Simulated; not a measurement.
{"fragment": "SiHCl3", "formula": "SiHCl3", "covered_by": "Si*, 12 in the cell, or 7.9 a nm²", "face": "TaSi₂(10-12)", "about": "Part of a network of reactions for the thermal atomic layer deposition of TaSi2 on itself. The slab was cut from the crystal at rev-vdW-DF2's lattice (a = 4.800, c = 6.586 Å), and is 7.6 Å thick, with its lowest 52% of atoms held and Si outermost. In rev-vdW-DF2 it had the lowest surface energy of 24 endings of 6 low-index faces that aren't polar, each in its smallest cell, at chemical potentials midway between those of the film's equilibria with its two neighbouring solids. In rev-vdW-DF2's tests of this slab with Cl, CO and an adatom, a finer k-mesh than the energies' moved an energy of adsorption by up to 0.009 eV (0.6%), a wider cell (where the site was the same) by 0.01 eV (0.7%), and more held layers by 0.06 eV (3.8%), where the percentages are of those energies' mean size.", "method": "Plane-wave PAW DFT in our DFT code. rev-vdW-DF2 made the structures and vibrations, from starts that learned potentials proposed, and r²SCAN+rVV10, optB88-vdW and RPBE are single points on those structures. optB88-vdW is close kin to rev-vdW-DF2, so their agreement shows little. RPBE has no dispersion, so it binds large fragments too weakly, to the slab and to each other. A star marks what is adsorbed. Energies are electronic, with no zero-point energy unless they say so. PET-MAD ran with D3 dispersion. The slab is Ta27Si60, with its lowest 45 atoms held, in a cell of 1.53 nm² by 25 Å, with a dipole correction. Its k-mesh is 2×2 shifted for structures and 3×3 shifted for energies, which are extrapolated from a Gaussian smearing of 0.2 eV. Each energy had a search for lower electronic states. rev-vdW-DF2's also tested for a magnet, and the other methods have spin only where it found one. In a bond or a structure the slab's atoms are marked (s) and the layer's (l), and z is from the slab's highest atom under the layer alone. Atoms count as bonded within 1.22 times the sum of their covalent radii plus 0.1 Å, and hollows of different stacking aren't told apart. Wavenumbers are with the slab held still, so by the reduced mass the stretch of a bond to one of its atoms is too low, by up to about half where that atom is much the lighter. The layer is held still too, so the stretch of a heavy atom's bond to one of its light atoms can be several times too low. The layer serves as the surface. Its atoms stay near their places in the lowest arrangement found in which all touch the slab, and none of the slab's moves by over about 1.8 Å. Each energy is taken against that layer alone. Whatever the equation names is added to the whole layer. Whether such a layer would form, or last at a process's temperature, isn't tested here.", "the_layer_alone_in_rev-vdW-DF2": {"copies_by_their_bonds": {"Si to 2 Si and 2 Ta": 6, "Si to 2 Si and 1 Ta": 3, "Si to 3 Si and 1 Ta": 3}, "contacts_of_bonding_length_between_copies": {"Si–Si": 12}}, "known_errors": ["Against 9 binding energies of H, O and small molecules on Ru, Rh and Ir, derived from measurements, the mean absolute error was 0.33 eV (29% of the mean size) in rev-vdW-DF2, 0.49 (43%) in r²SCAN+rVV10, 0.33 (29%) in optB88-vdW and 0.29 (25%) in RPBE. In rev-vdW-DF2, all of them were too strong. RPBE's error is mostly that of NH₃ and two alkanes, which it binds too weakly or not at all. In rev-vdW-DF2, 7 differences between them of over 0.2 eV (0.61 on average) were 25% off, and 100% had the right sign. So rev-vdW-DF2 missed our pass mark (0.2 eV and 25%, with differences under 50% off and 85% right in sign). Trends between faces are barely tested. No measured case had a halogen, a precursor or a large ligand, or was on Mo or a compound.", "That check is of clean faces. Among spectators only two values were checked, water's binding among O on Ru and CO's barrier to burning among O on Rh (with 0.44 of a layer, against the measured 0.5), and the mean absolute error was 0.18 eV (20% of the mean size) in rev-vdW-DF2, 0.33 (37%) in r²SCAN+rVV10, 0.18 (21%) in optB88-vdW and 0.27 (30%) in RPBE. These are too few for a pass.", "A lower arrangement may exist. A fragment that is no step's reactant has seldom had such a start.", "Of 161 random states and tops on covered faces, a search twice as long from another seed found one lower by over 0.1 eV for 29 (18%), by 1.12 eV at most, and only a higher one for 25. It found one for 1 of the 2 that had none.", "In 14 random cases with no spin in the narrower cells, VASP's r²SCAN+rVV10 gave the saddles' heights over their two ends within 0.008 eV of this program's on average (1.0% of their mean size), and 0.04 eV at worst."], "search": "The learned potential PET-MAD relaxed 112 starts, and then 64 changes to the lowest. The starts brought the free molecule down onto the layer, so a lower form may lie behind a barrier. Another learned potential relaxed the lowest again, with more starts. DFT relaxed 5 of the proposed structures.", "reaction": "SiHCl3(g) → SiHCl3*", "its_energy_eV": {"covered": {"rev-vdW-DF2": -0.49, "r²SCAN+rVV10": -0.48, "optB88-vdW": -0.6, "RPBE": 0.27, "range": "0.87 eV, 189% of their mean size (0.12 eV without RPBE)", "signs": "differ, but only by RPBE's"}}, "in_rev-vdW-DF2": {"bonded": "no bond to the slab", "bonds_to_the_slab_Å": "none, and the nearest contact is 2.96 Å", "own_bonds_Å": {"Cl1–Si2": 2.05, "Si2–H3": 1.48, "Si2–Cl4": 2.05, "Si2–Cl5": 2.05}, "bader_charge_e": -0.06, "bader_charges_e": {"Cl1": -0.74, "Si2": 2.79, "H3": -0.64, "Cl4": -0.74, "Cl5": -0.74}, "work_function_eV": {"the_layer_alone": 4.83, "with_it": 4.94}, "wavenumbers_cm-1": "13 18 31 39 43 50 164 165 236 460 560 563 744 748 2206", "structure_Å": "Cl1 0.00 0.00 3.98; Si2 -0.61 1.84 3.33; H3 -0.78 1.83 1.86; Cl4 0.77 3.26 3.86; Cl5 -2.41 2.30 4.21"}, "notes": ["So that value says nothing of the layer's effect, and isn't given."], "run_times": ["a search for a fragment's layers with the learned potential PET-MAD (120 atoms): 3,167 s on 16 vCPUs (AMD EPYC).", "anneals by molecular dynamics, and relaxations with a learned potential, and not DFT (99 atoms): 112 s on one shared H100.", "relaxations with a learned potential, and not DFT, 2 runs (99 to 104 atoms): 1 to 19 s each on one shared H100.", "rev-vdW-DF2 relaxation of a slab in our DFT code, 9 runs (99 to 104 atoms): 76 to 957 s each on 16 vCPUs (AMD EPYC, Intel Xeon).", "rev-vdW-DF2 single point on a slab in our DFT code, with a search for lower electronic states, 4 runs (99 to 104 atoms): 78 to 406 s each on 16 vCPUs (AMD EPYC, Intel Xeon).", "a search for a fragment's poses with the learned potential PET-MAD (104 atoms): 698 s on 16 vCPUs (AMD EPYC).", "r²SCAN+rVV10 single point on a slab in our DFT code, with a search for lower electronic states, 2 runs (99 to 104 atoms): 170 to 214 s each on 16 vCPUs (AMD EPYC).", "optB88-vdW single point on a slab in our DFT code, with a search for lower electronic states, 2 runs (99 to 104 atoms): 100 to 121 s each on 16 vCPUs (AMD EPYC).", "RPBE single point on a slab in our DFT code, with a search for lower electronic states, 2 runs (99 to 104 atoms): 75 to 80 s each on 16 vCPUs (Intel Xeon).", "rev-vdW-DF2 force constants of an adsorbate by finite differences in our DFT code (104 atoms): 1,919 s on 16 vCPUs (Intel Xeon)."]}